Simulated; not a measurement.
{"formula": "Nb6ZnSn", "space_group": "Cmmm", "property": "relaxed structure and formation energy", "method": {"name": "r²SCAN", "program": "dft", "known_error": "On alloys and other crystals with few anions or none in our tests, it missed measured formation enthalpies by 0.05 eV per atom and volumes by 1.5% on average. Its competing phases and elements may have used any of our builds. Put on one zero, their energies agreed within 0.13 meV per atom in nine of ten, but about one magnetic run in fifty ended in another state."}, "notes": ["The values with spin–orbit coupling rest on a further run, with no atom moved. All the others leave it out.", "The hull is built from a list of measured and predicted phases of these elements, in the same method. Most of those were relaxed by a learned potential and then loosely by DFT, which in a few left the potential's cell as it was.", "In our tests the cohesive energies of 22 transition metals missed by 0.4 eV per atom on average, and a compound carries its elements' errors in proportion.", "The states at the Fermi level are averaged over about 0.1 eV.", "A label such as Nb1 counts that element's sites, in the structure's order.", "The formation energy is relative to bcc Nb, hcp Zn and grey Sn.", "Our list of phases has no other structure of this formula, so none was compared.", "r²SCAN puts grey tin, the reference for Sn, about 0.1 eV per atom too far below white tin, the metal (against the real difference in Mehl et al., arXiv:2010.07168). So a metal's formation energy can be about 0.1 eV too high for each Sn atom, as our fit to measured intermetallics also finds, with a wide scatter. That changes its energy above the hull only where elemental Sn is a competing phase."], "structure": {"cell": {"a": 7.167, "b": 8.92, "c": 4.466}, "sites": [["Nb", "4e", 0.25, 0.25, 0], ["Nb", "4h", 0.2338, 0, 0.5], ["Nb", "4j", 0, 0.2527, 0.5], ["Zn", "2a", 0, 0, 0], ["Sn", "2b", 0.5, 0, 0]], "relaxed_in": "r²SCAN", "before_relaxation": {"source": "a calculated one from the Alexandria database", "space_group": "Cmmm", "cell": {"a": 7.195, "b": 8.986, "c": 4.494}, "sites": [["Nb", "4e", 0.25, 0.25, 0], ["Nb", "4h", 0.234, 0, 0.5], ["Nb", "4j", 0, 0.2526, 0.5], ["Zn", "2a", 0, 0, 0], ["Sn", "2b", 0.5, 0, 0]]}}, "values": {"formation_energy_eV_per_atom": -0.106, "energy_above_hull_meV_per_atom": 54, "cohesive_energy_eV_per_atom": 5.52, "band_gap_eV": 0.0, "states_at_fermi_level_per_eV_per_atom": 0.63, "unenhanced_sommerfeld_coefficient_mJ_per_K2_per_mol_of_atoms": 1.49, "density_g_per_cm3": 8.63, "volume_Å3_per_atom": 17.85, "magnetic_order": "none", "formation_energy_with_spin_orbit_eV_per_atom": -0.107, "band_gap_with_spin_orbit_eV": 0.0, "states_at_fermi_level_with_spin_orbit_per_eV_per_atom": 0.63, "dimensions_of_bonding": 3, "is_polar": false, "nearest_neighbours_Å": {"Nb–Zn": 2.79, "Nb–Nb": 2.81, "Nb–Sn": 2.86}, "neighbours": {"Nb1": "2 Sn at 2.86 Å, 2 Zn at 2.86 Å and 8 Nb (4 at 2.86 and 4 at 3.16 Å)", "Nb2": "2 Zn at 2.79 Å, 9 Nb at 2.81 to 3.35 Å and 2 Sn at 2.94 Å", "Nb3": "8 Nb (2 at 2.81, 4 at 2.86 and 2 at 2.92 Å), 2 Sn at 3.14 Å and 2 Zn at 3.17 Å", "Zn": "12 Nb (4 at 2.79, 4 at 2.86 and 4 at 3.17 Å)", "Sn": "12 Nb (4 at 2.86, 4 at 2.94 and 4 at 3.14 Å)"}, "shortest_distances_of_other_pairs_Å": {"Zn–Sn": 3.58}, "lowest_mixture_of_other_formulas": [{"formula": "Nb3Sn", "space_group": "Pm-3n", "share_of_atoms": 0.5, "formation_energy_eV_per_atom": -0.226, "structure_is_from": "the Materials Project"}, {"formula": "Nb", "share_of_atoms": 0.268}, {"formula": "Nb6Zn7", "space_group": "R-3m", "share_of_atoms": 0.232, "formation_energy_eV_per_atom": -0.204, "structure_is_from": "the Materials Project"}], "energy_above_that_mixture_meV_per_atom": 54}, "notes_on_the_results": {"notes": ["DFT reaches this structure both by itself and after a learned potential has taken the relaxation's first steps. No distortion of lower symmetry was looked for, except any that an order of spins or orbitals brings, so the crystal may be unstable against one.", "No lower state came from starting with parallel or opposed spins."]}, "run_times": {"relaxation_and_ground_state": ["The learned potential PET-MAD, first guess at the structure, which DFT may not use (8 atoms): 12 s on 4 vCPUs (AMD EPYC).", "r²SCAN single point, 9 runs (8 atoms): from 9 s (216 k-points, light settings) to 34 s (216 k-points, spin-polarised, light settings) on 4 vCPUs (AMD EPYC), summing to 2.4 min.", "r²SCAN single point, 3 runs (16 atoms, 108 k-points, spin-polarised, light settings): 11 to 14 s each on 16 vCPUs (AMD EPYC), summing to 36 s.", "r²SCAN relaxation, 2 runs (8 atoms): 10 s (288 k-points, 4 steps) and 11 s (250 k-points, 8 steps) on 16 vCPUs (AMD EPYC).", "r²SCAN relaxation (8 atoms, 90 k-points, 5 steps): 9 s on 4 vCPUs (AMD EPYC).", "r²SCAN single point with band energies (8 atoms, 336 k-points, bands at 272 k-points): 7 s on 16 vCPUs (AMD EPYC).", "r²SCAN single point with density of states (8 atoms, 128 k-points, 1,024-point k-mesh for the density of states): 18 s on 4 vCPUs (AMD EPYC).", "r²SCAN+SOC single point with density of states (8 atoms, 128 k-points, 1,024-point k-mesh for the density of states): 26 s on 16 vCPUs (AMD EPYC).", "Together these used 36 vCPU-minutes."]}}